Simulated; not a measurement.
{"formula": "LaNiScS3", "space_group": "P2_1/m", "property": "Bader charges", "method": {"name": "r²SCAN, with Bader's analysis of the density", "program": "our DFT code", "known_error": "In our tests on over 100 crystals, our DFT code's and VASP's mean charges of an element differed by 0.01 e in the median, and by about 0.3 e at most, in perchlorates, where our DFT code's match a calculation with all the electrons."}, "notes": ["Sites are numbered by element in the order of the structure's list, and are given only where an element's atoms differ by 0.05 e or more.", "A Bader charge is not an oxidation state: in a salt it's usually smaller, and in an alloy it also counts how the atoms share the space.", "Our own script averages the atoms' charges, and gives any maximum of the density on a bond between two like atoms of a non-metal or metalloid to those atoms.", "Electrons between the atoms, as in an electride, count as an atom's unless the density has a maximum there."], "caution": "The crystal's structure or ground state is in some doubt; see the notes after the results.", "structure": {"cell": {"a": 7.797, "b": 3.782, "c": 8.304, "beta": 104.5}, "sites": [["La", "2e", 0.1908, 0.25, 0.2475], ["Ni", "2e", 0.0932, 0.25, 0.5912], ["Sc", "2e", 0.677, 0.25, 0.1691], ["S", "2e", 0.1052, 0.25, 0.8648], ["S", "2e", 0.5601, 0.25, 0.84], ["S", "2e", 0.7812, 0.25, 0.4793]], "relaxed_in": "r²SCAN", "starting_structure": "a calculated one from the Alexandria database"}, "values": {"mean_charges_e": {"La": 1.79, "Ni": 0.22, "Sc": 1.78, "S": -1.27}, "charges_of_unlike_sites_e": {"S1": -1.31, "S2": -1.36, "S3": -1.13}, "mean_basin_volumes_Å3": {"La": 20.9, "Ni": 11.9, "Sc": 10.3, "S": 25.2}}, "ground_state": {"method": "r²SCAN", "program": "our DFT code", "energy_above_hull_meV_per_atom": 83, "magnetic_order": "antiferromagnetic", "kind_of_order_is_decided_in_this_method": false}, "notes_on_the_results": {"notes": ["The remaining notes are on the crystal's structure and ground state.", "The magnetic order is undecided, since the lowest states are too close to rank with confidence. DFT often gives a metal weak moments that the real one lacks, so this one's may not be real."]}, "run_times": {"this_property": ["Our DFT code, r²SCAN single point with Bader charges (24 atoms, 192 k-points, spin-polarised): 1.9 min on 16 vCPUs (AMD EPYC)."]}}